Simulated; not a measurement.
{"formula": "Zn(H2PO4)2·2H2O", "space_group": "P2_1/c", "property": "electric field gradients and quadrupole couplings", "method": {"name": "r²SCAN+rVV10", "program": "dft", "known_error": "In our tests on 74 crystals, 83 quadrupole couplings of various elements lay typically 10% from the measured ones, and within 25% four times in five, though small ones can be far off."}, "notes": ["The gradients are for atoms at rest. Vzz is the tensor's principal value of largest size. A coupling is the size of eQVzz/h, for the isotope's tabulated quadrupole moment Q (Stone, IAEA, INDC(NDS)-0833, 2021). A site's number counts its element's sites in the structure's order.", "Our tests had no ²H. Where water or a CH₃, NH₃ or NH₄ group turns, a measured coupling is an average, and can be far smaller.", "The remaining notes are on the crystal's structure and ground state.", "The gap in r²SCAN+rVV10 is typically 20 to 30% too narrow, by our tests."], "caution": "Some of these results are doubtful; see the notes after them.", "structure": {"cell": {"a": 5.217, "b": 9.894, "c": 8.601, "beta": 124.42}, "sites": [["Zn", "2a", 0, 0, 0], ["H", "4e", 0.1207, 0.222, 0.5105], ["H", "4e", 0.4063, 0.576, 0.3351], ["H", "4e", 0.4186, 0.0481, 0.7295], ["H", "4e", 0.4605, 0.6103, 0.0996], ["P", "4e", 0.0978, 0.7157, 0.838], ["O", "4e", 0.0159, 0.1678, 0.8581], ["O", "4e", 0.1348, 0.6323, 0.3631], ["O", "4e", 0.1405, 0.1668, 0.6161], ["O", "4e", 0.4145, 0.6426, 0.9764], ["O", "4e", 0.4685, 0.0363, 0.2083]], "relaxed_in": "r²SCAN+rVV10", "starting_structure": "a calculated one from the Materials Project"}, "values": {"sites": {"Zn": {"Vzz_1e21_V_per_m2": -1.54, "asymmetry": 0.41, "Vzz_axis": "at 12° to its shortest bond (to O)", "isotope": "67Zn", "quadrupole_coupling_size_MHz": 4.55, "highest_NQR_line_MHz": 1.32}, "H1": {"Vzz_1e21_V_per_m2": 2.35, "asymmetry": 0.11, "isotope": "2H", "quadrupole_coupling_size_MHz": 0.162, "highest_NQR_line_MHz": 0.126}, "H2": {"Vzz_1e21_V_per_m2": 2.78, "asymmetry": 0.11, "isotope": "2H", "quadrupole_coupling_size_MHz": 0.192, "highest_NQR_line_MHz": 0.149}, "H3": {"Vzz_1e21_V_per_m2": 3.18, "asymmetry": 0.1, "isotope": "2H", "quadrupole_coupling_size_MHz": 0.22, "highest_NQR_line_MHz": 0.17}, "H4": {"Vzz_1e21_V_per_m2": 2.85, "asymmetry": 0.1, "isotope": "2H", "quadrupole_coupling_size_MHz": 0.197, "highest_NQR_line_MHz": 0.153}, "P": {"Vzz_1e21_V_per_m2": 3.23, "asymmetry": 0.92}, "O1": {"Vzz_1e21_V_per_m2": 9.21, "asymmetry": 0.3, "isotope": "17O", "quadrupole_coupling_size_MHz": 5.7, "highest_NQR_line_MHz": 1.68}, "O2": {"Vzz_1e21_V_per_m2": 8.64, "asymmetry": 0.53, "isotope": "17O", "quadrupole_coupling_size_MHz": 5.35, "highest_NQR_line_MHz": 1.53}, "O3": {"Vzz_1e21_V_per_m2": 10.6, "asymmetry": 0.98, "isotope": "17O", "quadrupole_coupling_size_MHz": 6.57, "highest_NQR_line_MHz": 1.74}, "O4": {"Vzz_1e21_V_per_m2": 12.4, "asymmetry": 0.74, "isotope": "17O", "quadrupole_coupling_size_MHz": 7.66, "highest_NQR_line_MHz": 2.11}, "O5": {"Vzz_1e21_V_per_m2": -10.3, "asymmetry": 0.81, "isotope": "17O", "quadrupole_coupling_size_MHz": 6.37, "highest_NQR_line_MHz": 1.74}}}, "ground_state": {"method": "r²SCAN+rVV10", "program": "dft", "energy_above_hull_meV_per_atom": 0, "magnetic_order": "none"}, "notes_on_the_results": {"notes": ["Where the asymmetry is near 1, Vzz's sign and axis say little.", "The remaining notes are on the crystal's structure and ground state.", "Learned potentials relaxed some other structures of this formula and put them higher, and DFT didn't calculate them, so one may still be lower."]}, "run_times": {"this_property": ["r²SCAN+rVV10 single point with electric field gradients (42 atoms, 108 k-points): 18 s on 16 vCPUs (AMD EPYC)."]}}